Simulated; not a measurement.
{"formula": "PbSnCl6", "space_group": "R-3", "property": "refractive index and optical absorption", "method": {"name": "r²SCAN+rVV10 by independent particles, moved to HSE06's gap, without excitons, local fields, phonons or spin–orbit coupling", "program": "dft", "known_error": "In our tests on 54 crystals with direct gaps over 1.2 eV, it missed the refractive index measured below the gap by 3% on average, while Abbe numbers were about a quarter too high, and absorption near the edge was often only half the measured."}, "notes": ["If p, d or f levels of Pb form a band edge, spin–orbit coupling mixes them, which can brighten a weak or forbidden transition, though not one that parity forbids.", "The onsets share the error of HSE06's gap. In our tests on 31 oxides and halides of Zn, Cd, Ga, In, Ge, Sn or Sb, HSE06's gap was nearly always narrower than the measured one, by 0.55 eV on average.", "If this is a halide perovskite, its gap with the coupling is far too narrow: in our tests by 0.5 eV with germanium, and in static cubic cells by 1.1 to 2.1 with tin and 1.5 with lead.", "Coordinates of k are in the reciprocal axes of the conventional cell.", "The remaining notes are on the crystal's structure and ground state.", "Without spin–orbit coupling, the gap in r²SCAN+rVV10 of a halide of Tl or Pb is typically about 10% too narrow."], "caution": "Some of these results are doubtful; see the notes after them.", "values": {"refractive_index_at_long_wavelengths": 1.98, "electronic_permittivity": 3.93, "refractive_index_at_589_nm": 2.05, "refractive_index_at_589_nm_by_polarisation": {"across c": 2.06, "along c": 2.03}, "birefringence_at_long_wavelengths": 0.017, "birefringence_at_589_nm": 0.021, "abbe_number": 19, "onset_of_direct_absorption_at_1_per_μm_eV": 3.74, "onset_above_band_gap_eV": 0.19, "onset_of_direct_absorption_at_10_per_μm_eV": 3.76, "direct_absorption_at_589_nm_per_μm": 0, "efficiency_of_an_ideal_solar_cell_0.5_μm_thick_by_direct_absorption_percent": 0.4}, "structure": {"cell": {"a": 6.459, "c": 18.052}, "sites": [["Pb", "3a", 0, 0, 0], ["Sn", "3b", 0, 0, 0.5], ["Cl", "18f", 0.004, 0.3768, 0.0893]], "relaxed_in": "r²SCAN+rVV10", "starting_structure": "a calculated one from the Alexandria database"}, "ground_state": {"method": "r²SCAN+rVV10", "program": "dft", "energy_above_hull_meV_per_atom": 11, "magnetic_order": "none"}, "notes_on_the_results": {"notes": ["Every transition is moved up by 0.70 eV, which makes the least direct gap 3.74 eV, as in HSE06. The band gap in HSE06 is 3.55 eV, and without phonons nothing is absorbed between the two.", "The transition across r²SCAN+rVV10's least direct gap, at a point near k = (0.34, 0.06, 0.38), is weak: its Kane energy 2|p|²/m is 0.63 eV, as a mean over polarisations (0.91 across c and 0.07 along c). The first transition at that point whose mean Kane energy is 1 eV or more lies 2.15 eV higher. But absorption is strong just above that gap, so the transition across the least direct gap doesn't describe the edge.", "The polarisations' onsets lie close together: their spread, from where one reaches 1 per μm to where all do, is 0.01 eV.", "Up to 11 eV, the mean ε₂, smoothed by 0.1 eV, has 5 peaks, of which the lowest in energy and the most prominent are 1.9 at 3.9 eV, 1.9 at 4.5 eV, 8.1 at 7.2 eV and 4.5 at 9.6 eV.", "Spin–orbit coupling, which is left out, narrows the least direct gap by 0.12 eV, and may move the onsets by as much."]}, "run_times": {"this_property": ["HSE06 single point with band energies (8 atoms, 50 k-points, bands at 4 k-points): 13 s on 16 vCPUs (Intel Xeon).", "r²SCAN+rVV10 single point with independent-particle optics (8 atoms, 98 k-points, 75 bands, k·p interpolation between the k-points): 26 s on 4 vCPUs (Intel Xeon).", "r²SCAN+rVV10 single point with independent-particle optics (8 atoms, 98 k-points, 1 k-point for the optics, 18 empty bands): 20 s on 4 vCPUs (Intel Xeon).", "Together these used 6.5 vCPU-minutes."]}}